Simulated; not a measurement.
{"formula": "InSb(P2O7)2", "space_group": "Pna2_1", "property": "band gap under pressure", "method": {"name": "r²SCAN, from cells of slightly less and more volume with the shape and atoms relaxed, at 0 K", "program": "dft", "known_error": "In our tests of r²SCAN on nine mostly stiff crystals without moments, the gap's dE/d ln V was on average 1.0 eV from the measured one and its dE/dP 7 meV per GPa, though a soft crystal's error per GPa can be many times that."}, "notes": ["The slopes leave out spin–orbit coupling, which can change them.", "The remaining notes are on the crystal's structure and ground state.", "The gap in r²SCAN is typically 20 to 30% too narrow, by our tests."], "caution": "Some of these results are doubtful; see the notes after them.", "structure": {"cell": {"a": 7.955, "b": 16.154, "c": 7.999}, "sites": [["In", "4a", 0.0167, 0.1261, -0.0008], ["Sb", "4a", 0.0191, 0.3773, 0.5012], ["P", "4a", 0.0885, 0.5672, 0.6245], ["P", "4a", 0.0962, 0.8136, 0.897], ["P", "4a", 0.1064, 0.3294, 0.8858], ["P", "4a", 0.1252, 0.0753, 0.5965], ["O", "4a", 0.0053, 0.3216, 0.7183], ["O", "4a", 0.0206, 0.4101, 0.9675], ["O", "4a", 0.0194, 0.0042, 0.5418], ["O", "4a", 0.0346, 0.4244, 0.2741], ["O", "4a", 0.0547, 0.1586, 0.5108], ["O", "4a", 0.068, 0.2559, 0.9926], ["O", "4a", 0.0742, 0.7194, 0.8857], ["O", "4a", 0.1006, 0.855, 0.7317], ["O", "4a", 0.1279, 0.4746, 0.5991], ["O", "4a", 0.1428, 0.094, 0.7788], ["O", "4a", 0.1972, 0.567, 0.0174], ["O", "4a", 0.2126, 0.8519, 0.3611], ["O", "4a", 0.2433, 0.3297, 0.496], ["O", "4a", 0.2461, 0.6163, 0.637]], "relaxed_in": "r²SCAN", "starting_structure": "a calculated one from the Materials Project"}, "values": {"gap_slope_with_pressure_meV_per_GPa": null, "gap_slope_with_log_volume_eV": null, "least_direct_gap_slope_with_log_volume_eV": null, "hydrostatic_bulk_modulus_GPa": 63.3}, "ground_state": {"method": "r²SCAN", "program": "dft", "energy_above_hull_meV_per_atom": 0, "band_gap_eV": 4.15, "band_gap_with_spin_orbit_eV": 4.15, "magnetic_order": "none"}, "notes_on_the_results": {"notes": ["With 2% less and more volume (steps of 0.02 in ln V), and the shape and atoms relaxed, the pressure changes by +1.31 and −1.23 GPa, which is a bulk modulus of 63.3 GPa. Each 1% of volume changes a by 0.38%, b by 0.29% and c by 0.33%.", "The r²SCAN gap changes by +121 meV when squeezed and by −136 meV when stretched. Those make no single slope. The squeezed side alone gives a dE/d ln V of −6.03 eV and the stretched side −6.81, and neither counts as a result.", "The least direct gap changes by +121 meV when squeezed and by −136 meV when stretched. Those make no single slope. The squeezed side alone gives a dE/d ln V of −6.03 eV and the stretched side −6.81, and neither counts as a result."]}, "run_times": {"this_property": ["r²SCAN relaxation in a fixed cell, 6 runs (80 atoms, 48 k-points): from 92 s (4 steps) to 2.5 min (6 steps) on 16 vCPUs (AMD EPYC), summing to 12 min.", "r²SCAN single point with band energies, 3 runs (80 atoms, 8 k-points, bands at 32 k-points): 49 to 59 s each on 16 vCPUs (AMD EPYC), summing to 2.6 min.", "Together these used 3.8 vCPU-hours."]}}